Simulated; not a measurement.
{"formula": "Li4AgCl5", "space_group": "P3m1", "property": "spin–orbit splittings at the band edges", "method": {"name": "r²SCAN with spin–orbit coupling", "program": "dft", "known_error": "In our tests on 11 semiconductors with no atom heavier than tellurium, r²SCAN's split-off energies were typically 5% under the measured ones (in Carrier and Wei, arXiv:cond-mat/0403409), while its gaps are usually too narrow, and its spin splittings have had only one test against measurement (Sakano et al., arXiv:1205.3005)."}, "notes": ["The bands, and so the gap, were made self-consistent with spin–orbit coupling, with no atom moved.", "Coordinates of k are in the reciprocal axes of the conventional cell.", "The remaining notes are on the crystal's structure and ground state.", "r²SCAN puts Cu's and Ag's filled d levels too high, so such a compound's gap is typically 1 to 2 eV too narrow, and can close."], "structure": {"cell": {"a": 3.926, "c": 32.395}, "sites": [["Li", "1a", 0, 0, 0], ["Li", "1a", 0, 0, 0.1915], ["Li", "1a", 0, 0, 0.3834], ["Li", "1a", 0, 0, 0.5752], ["Li", "1a", 0, 0, 0.7878], ["Li", "1b", "1/3", "2/3", 0.0956], ["Li", "1b", "1/3", "2/3", 0.2875], ["Li", "1b", "1/3", "2/3", 0.4793], ["Ag", "1b", "1/3", "2/3", 0.6762], ["Ag", "1b", "1/3", "2/3", 0.8883], ["Cl", "1a", 0, 0, 0.1188], ["Cl", "1a", 0, 0, 0.3106], ["Cl", "1a", 0, 0, 0.5025], ["Cl", "1a", 0, 0, 0.7146], ["Cl", "1a", 0, 0, 0.9269], ["Cl", "1b", "1/3", "2/3", 0.0229], ["Cl", "1b", "1/3", "2/3", 0.2147], ["Cl", "1b", "1/3", "2/3", 0.4065], ["Cl", "1b", "1/3", "2/3", 0.5977], ["Cl", "1b", "1/3", "2/3", 0.8099]], "relaxed_in": "r²SCAN", "starting_structure": "a calculated one from the Alexandria database"}, "values": {"r²SCAN_gap_without_the_coupling_eV": 2.66, "r²SCAN_gap_with_the_coupling_eV": 2.62, "valence_top_at": "near k = (0.01, 0, 0.04)", "conduction_bottom_at": "Γ", "valence_spin_splitting_meV": 5, "valence_spin_splitting_coefficient_α_eV_Å": 0.1, "conduction_spin_splitting_meV": 0, "conduction_spin_splitting_coefficient_α_eV_Å": "under 0.05"}, "ground_state": {"method": "r²SCAN", "program": "dft", "energy_above_hull_meV_per_atom": 16, "magnetic_order": "none"}, "notes_on_the_results": {"notes": ["Without the coupling, neither edge is a threefold level that lies clear of the other bands, so no split-off energy is given.", "Spins at the valence edge: the band's two branches lie 4.8 meV apart. The edge lies 0.027 Å⁻¹ from Γ, where time reversal makes them meet, and 1.4 meV higher than the band there. Near Γ they part by 2αk, with a linear coefficient α of 0.10 eV Å across [0 0 1] and next to nothing along it. The two branches carry next to no spin.", "Spins at the conduction edge: the band's two branches lie within 1 meV of each other. Near Γ they have no splitting that is linear in k, or one with a coefficient under 0.05 eV Å. The fit gives about 0.016, which is too small to be resolved here."]}, "run_times": {"this_property": ["r²SCAN+SOC single point with band energies (20 atoms, 36 k-points, with a search for the band edges over many further k-points): 81 s on 16 vCPUs (Intel Xeon)."]}}